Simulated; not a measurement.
{"material": "amorphous SiO₂/largely crystalline HfO₂ with an oxide layer of 50% Rb and 50% Sr, at 10.9×10¹⁴ cations/cm²", "family": "thinner and thicker dipole layers between amorphous silica and largely crystalline hafnia", "design": {"dopant": "Rb", "codopant": "Sr", "share": 50, "cations": 12}, "added_cations_1e14_per_cm2": {"Rb": 5.44, "Sr": 5.44}, "method": "Learned potentials made this structure. NEP89 quenched the two films, and PET-MAD relaxed them, and then, with every mass set to 25 u, melted the middle of the stack at 5000 K, held it at 3200 K for 4.5 ps, cooled it to 1400 K in 9 ps and then to 100 K, and relaxed it. r²SCAN at 500 eV (PAW, Γ point, dipole correction) then relaxed it for up to 12 steps, towards 0.12 eV/Å. Atoms tagged 0 stayed where the potentials put them, and those tagged 2 moved as one body. The undoped stacks' and crystalline oxides' values were calculated beforehand in the DFT code, with the same PAW files. A threshold shift is the vacuum step of a blank, which is the same stack with a layer of HfO₂, less this stack's. The blank's layer has as many cations as this one. What HSE06 adds to the blank is taken from a blank with eight. No cell was tested for whether bonds still join the silica to the hafnia.", "check_against_measurements": "At this dose the method failed its check. With La, Al and Y, mean shifts from the blank were 0.37 V off, where predicting no shift gives 0.29, though the three came out in the measured order. From the stack with no layer, which wasn't the check's zero, they were 0.20 V off. The measured values were interpolated or scaled from other doses, and the other elements and quantities are unchecked at this one. No measured shift was compared for Rb. Measured with Sr alone, in other stacks: the most negative of five caps of unknown dose (Kirsch et al., Applied Physics Letters, 2008), whose shifts were 0.25 to 0.6 V in size (Sivasubramani et al., VLSI Symposium 2007).", "limits": "There is no silicon channel, gate metal or fixed charge, and the layer was put at the interface by hand. The potentials have no explicit long-range electrostatics. PET-MAD's energies favour large dipoles more than r²SCAN's do, so it probably exaggerates differences between layers. The slab's free faces can set its gap. The melt's height is fixed by an assumed volume for each oxide, which the added thickness mostly repeats.", "note": "This is one small glass. Its step scatters from glass to glass by 0.6 to 1.2 V, depending on the layer, so only the mean of many is a prediction. A state's shares are as the DFT code divides it among the atoms, and another division would give other shares.", "zero_of_the_shifts": "The blank only adds HfO₂ to HfO₂, which should shift nothing, yet its vacuum step lies 0.41 ± 0.05 V from that of the stack with no layer, for an unknown cause. So the zero of these shifts is unsure by about that much, and those from the blank were mostly more negative than the measured ones.", "threshold_shift_of_all_cells_V": {"mean": -2.36, "standard_error": 0.113, "cells": 120, "mean_from_the_stack_with_no_layer": -1.944}, "r2SCAN": {"vacuum_step_hafnia_less_silica_eV": 1.751, "slab_gap_eV": 2.408, "highest_filled_state_shares": {"O": 0.95, "Si": 0.0, "Hf": 0.04, "Sr": 0.0, "Rb": 0.0}, "lowest_empty_state_shares": {"O": 0.57, "Si": 0.18, "Hf": 0.01, "Sr": 0.15, "Rb": 0.09}, "threshold_shift_V": -3.554, "largest_force_left_eV_per_angstrom": 0.271, "dopants": {"Rb": {"effective_coordination_number": 5.78, "oxygen_bond_angstrom": 2.889, "share_of_its_oxygens_on_Si": 0.78, "share_of_its_oxygens_on_Hf": 0.22}, "Sr": {"effective_coordination_number": 5.19, "oxygen_bond_angstrom": 2.49, "share_of_its_oxygens_on_Si": 0.52, "share_of_its_oxygens_on_Hf": 0.48}}, "Si_O_Si_bridges": 43, "oxygens_on_one_Si": 10, "O_O_bonds": 0}, "structure_from_the_learned_potentials": {"cell_angstrom": [10.5, 10.5, 31.0], "elements": "O O Si O O O O O O Si Si O Si Si Si O O O Si O O O Si O O O Si Si O O Si O O O Si O Si O O Si O O O O O Si O Si O Si Si O O Si Si Si O O O O O Si O O O O Si Si O O O O Hf Hf O Hf O O Hf O Hf O O Hf Hf O Hf O Hf O O O O O O Hf O O O O O Hf O Hf O O Hf Hf O O Hf O O O O O O O O O Hf O O O O Hf O O Hf Hf Hf O O Hf O Hf Hf O O O O O Hf O Sr Sr O Sr O O Rb O Rb Rb O O Sr O O Rb Sr Rb O Sr Rb", "tags": "100001000111110101000100000111101001000111011101100111001001000100101010111212121111222121222211111122111121212122212122121122121111222222221122111111111111111111111", "positions_angstrom": [[5.16, 4.393, 10.353], [2.27, 1.735, 8.613], [4.449, 5.534, 6.415], [8.019, 7.15, 5.422], [8.524, 3.012, 6.647], [0.231, 4.787, 10.763], [5.318, 6.712, 5.674], [0.569, 9.319, 8.862], [6.514, 10.289, 7.913], [1.954, 1.778, 10.212], [1.1, 7.565, 12.514], [5.838, 8.685, 10.011], [2.182, 6.194, 14.895], [2.937, 10.13, 12.304], [6.81, 8.898, 8.73], [3.474, 7.258, 14.756], [5.598, 1.404, 6.05], [8.331, 9.044, 9.36], [6.651, 0.181, 6.314], [6.735, 7.722, 7.62], [9.37, 0.597, 8.066], [2.141, 0.492, 11.162], [8.494, 4.187, 7.76], [1.124, 5.967, 8.538], [9.398, 8.479, 7.113], [2.342, 7.92, 7.391], [1.857, 1.486, 7.025], [9.924, 3.458, 10.348], [2.793, 0.344, 13.724], [10.447, 8.303, 13.324], [7.431, 2.707, 12.243], [7.057, 4.287, 8.46], [5.654, 5.823, 14.414], [2.818, 5.676, 6.321], [5.484, 4.293, 8.804], [3.072, 2.826, 10.813], [4.62, 2.615, 6.547], [8.17, 0.663, 5.878], [8.886, 5.684, 7.343], [5.067, 7.35, 14.278], [6.442, 1.851, 11.337], [8.111, 1.982, 13.509], [1.88, 10.378, 6.793], [5.085, 7.577, 12.6], [8.664, 3.328, 11.28], [1.283, 5.863, 10.153], [4.791, 5.529, 8.01], [3.769, 4.272, 11.181], [4.504, 9.985, 11.813], [1.972, 9.331, 8.026], [1.638, 6.504, 7.071], [6.77, 4.166, 12.747], [2.481, 4.749, 15.476], [5.484, 4.336, 13.748], [9.27, 1.555, 6.743], [6.573, 7.714, 6.0], [0.81, 7.196, 10.942], [0.367, 1.914, 6.466], [4.869, 4.063, 5.815], [7.12, 9.177, 12.268], [4.868, 2.918, 8.149], [9.285, 6.987, 6.461], [3.149, 9.836, 9.018], [5.484, 3.239, 14.882], [9.59, 3.572, 8.788], [6.321, 9.27, 5.528], [5.71, 8.821, 11.724], [9.541, 9.507, 8.369], [0.436, 2.209, 10.548], [3.066, 2.214, 6.228], [2.77, 5.412, 10.613], [0.346, 6.641, 6.07], [4.849, 4.256, 21.428], [8.325, 4.146, 21.519], [1.17, 6.986, 15.867], [3.114, 0.705, 24.04], [8.032, 0.329, 19.766], [8.364, 9.797, 23.562], [4.903, 9.626, 21.445], [6.612, 7.392, 25.575], [8.311, 5.048, 18.302], [6.561, 0.456, 21.887], [10.098, 3.263, 21.42], [6.53, 1.764, 19.778], [10.113, 5.952, 24.052], [3.11, 4.578, 25.525], [8.367, 3.288, 25.148], [6.567, 8.412, 21.691], [4.865, 8.54, 25.146], [6.504, 5.654, 21.928], [1.365, 7.069, 23.759], [4.862, 1.823, 23.755], [4.864, 7.071, 23.757], [3.111, 9.829, 25.508], [10.309, 5.776, 21.893], [8.294, 9.621, 21.384], [3.087, 3.161, 21.73], [4.756, 2.95, 19.75], [9.076, 4.159, 16.685], [1.405, 8.137, 19.921], [10.112, 7.391, 25.574], [3.114, 5.952, 24.052], [3.15, 8.48, 21.754], [1.367, 4.293, 21.349], [4.859, 0.388, 19.816], [10.102, 0.421, 21.862], [6.613, 5.955, 24.049], [3.123, 1.728, 20.259], [10.117, 2.138, 25.568], [8.071, 3.291, 19.411], [8.364, 8.542, 25.146], [8.212, 8.173, 19.789], [8.369, 4.547, 23.569], [1.368, 1.822, 23.75], [1.359, 9.794, 23.561], [6.785, 6.255, 18.176], [6.616, 9.834, 25.518], [1.677, 3.058, 19.552], [4.869, 9.795, 23.562], [10.118, 4.581, 25.526], [1.323, 9.635, 21.408], [3.114, 2.135, 25.575], [4.743, 5.682, 19.993], [6.603, 3.109, 21.518], [4.859, 4.545, 23.569], [4.863, 3.288, 25.15], [10.047, 8.492, 21.59], [6.614, 4.581, 25.52], [3.126, 7.031, 20.398], [6.548, 6.908, 20.27], [10.157, 7.005, 20.237], [3.084, 5.714, 21.943], [8.362, 7.071, 23.757], [10.116, 0.703, 24.042], [6.614, 2.141, 25.571], [1.364, 8.538, 25.146], [6.614, 0.706, 24.043], [3.116, 7.389, 25.578], [10.113, 9.832, 25.517], [8.365, 1.822, 23.755], [9.834, 6.316, 18.289], [1.648, 0.359, 19.852], [1.366, 3.287, 25.148], [1.364, 4.543, 23.567], [4.89, 0.812, 9.744], [1.042, 4.893, 17.542], [1.585, 6.207, 13.317], [1.685, 9.139, 15.02], [1.519, 5.687, 19.851], [2.344, 8.63, 12.463], [5.675, 0.493, 14.154], [5.813, 8.402, 15.191], [1.608, 2.982, 13.64], [8.123, 6.5, 11.559], [4.873, 8.185, 19.774], [6.555, 1.401, 17.756], [7.615, 2.514, 15.858], [3.172, 0.497, 21.925], [4.119, 4.322, 12.749], [9.335, 10.474, 11.87], [6.373, 9.46, 18.113], [4.688, 4.434, 17.379], [8.366, 5.702, 20.287], [10.12, 1.637, 19.696], [8.684, 6.997, 15.425]]}, "structure_after_r2SCAN": {"cell_angstrom": [10.5, 10.5, 31.0], "elements": "O O Si O O O O O O Si Si O Si Si Si O O O Si O O O Si O O O Si Si O O Si O O O Si O Si O O Si O O O O O Si O Si O Si Si O O Si Si Si O O O O O Si O O O O Si Si O O O O Hf Hf O Hf O O Hf O Hf O O Hf Hf O Hf O Hf O O O O O O Hf O O O O O Hf O Hf O O Hf Hf O O Hf O O O O O O O O O Hf O O O O Hf O O Hf Hf Hf O O Hf O Hf Hf O O O O O Hf O Sr Sr O Sr O O Rb O Rb Rb O O Sr O O Rb Sr Rb O Sr Rb", "tags": "100001000111110101000100000111101001000111011101100111001001000100101010111212121111222121222211111122111121212122212122121122121111222222221122111111111111111111111", "positions_angstrom": [[5.116, 4.497, 10.322], [2.27, 1.735, 8.613], [4.449, 5.534, 6.415], [8.019, 7.15, 5.422], [8.524, 3.012, 6.647], [0.382, 4.688, 10.729], [5.318, 6.712, 5.674], [0.569, 9.319, 8.862], [6.514, 10.289, 7.913], [1.975, 1.902, 10.21], [1.045, 7.783, 12.342], [5.826, 8.681, 9.982], [2.028, 6.27, 14.638], [2.984, 10.047, 12.248], [6.81, 8.898, 8.73], [3.41, 7.22, 14.636], [5.598, 1.404, 6.05], [8.328, 9.047, 9.347], [6.651, 0.181, 6.314], [6.735, 7.722, 7.62], [9.37, 0.597, 8.066], [2.484, 0.77, 11.234], [8.494, 4.187, 7.76], [1.124, 5.967, 8.538], [9.398, 8.479, 7.113], [2.342, 7.92, 7.391], [1.857, 1.486, 7.025], [9.959, 3.431, 10.349], [2.757, -0.036, 13.764], [10.551, 8.618, 13.218], [7.375, 2.732, 12.113], [7.057, 4.287, 8.46], [5.642, 5.83, 14.32], [2.818, 5.676, 6.321], [5.484, 4.293, 8.804], [2.894, 3.162, 10.666], [4.62, 2.615, 6.547], [8.17, 0.663, 5.878], [8.886, 5.684, 7.343], [4.991, 7.322, 14.16], [6.486, 1.931, 11.064], [7.921, 1.936, 13.376], [1.88, 10.378, 6.793], [5.023, 7.512, 12.488], [8.698, 3.38, 11.287], [1.225, 5.949, 10.158], [4.791, 5.529, 8.01], [3.683, 4.529, 11.085], [4.591, 9.971, 11.84], [1.972, 9.331, 8.026], [1.638, 6.504, 7.071], [6.67, 4.172, 12.579], [2.174, 4.779, 15.147], [5.401, 4.392, 13.583], [9.27, 1.555, 6.743], [6.573, 7.714, 6.0], [0.504, 7.211, 10.862], [0.367, 1.914, 6.466], [4.869, 4.063, 5.815], [7.164, 8.997, 12.227], [4.868, 2.918, 8.149], [9.285, 6.987, 6.461], [3.149, 9.836, 9.018], [5.236, 3.218, 14.616], [9.59, 3.572, 8.788], [6.321, 9.27, 5.528], [5.722, 8.756, 11.701], [9.541, 9.507, 8.369], [0.399, 2.108, 10.513], [3.066, 2.214, 6.228], [2.782, 5.756, 10.565], [0.346, 6.641, 6.07], [4.328, 4.286, 20.731], [7.798, 4.27, 20.866], [1.069, 7.078, 15.651], [2.563, 0.783, 23.327], [7.55, 0.397, 19.061], [7.812, 9.875, 22.849], [4.352, 9.7, 20.734], [6.061, 7.47, 24.862], [7.76, 5.282, 17.508], [6.004, 0.529, 21.133], [9.52, 3.348, 20.623], [5.958, 1.739, 18.992], [9.562, 6.03, 23.339], [2.558, 4.656, 24.812], [7.816, 3.366, 24.435], [6.013, 8.484, 20.987], [4.314, 8.618, 24.433], [6.0, 5.696, 21.236], [0.814, 7.147, 23.046], [4.311, 1.901, 23.042], [4.313, 7.149, 23.044], [2.56, 9.907, 24.795], [9.691, 5.817, 21.198], [7.786, 9.708, 20.7], [2.545, 3.229, 21.018], [4.203, 2.998, 19.039], [8.685, 4.494, 15.922], [0.884, 8.236, 19.154], [9.561, 7.469, 24.861], [2.563, 6.03, 23.339], [2.593, 8.545, 21.047], [0.822, 4.363, 20.675], [4.249, 0.457, 19.119], [9.582, 0.507, 21.113], [6.062, 6.033, 23.336], [2.575, 1.805, 19.547], [9.566, 2.216, 24.855], [7.377, 3.336, 18.212], [7.813, 8.62, 24.434], [7.722, 8.234, 19.174], [7.818, 4.625, 22.856], [0.817, 1.9, 23.037], [0.808, 9.872, 22.848], [6.246, 6.537, 17.495], [6.065, 9.912, 24.805], [1.13, 3.146, 18.841], [4.318, 9.873, 22.849], [9.567, 4.659, 24.813], [0.796, 9.725, 20.673], [2.562, 2.213, 24.862], [4.229, 5.744, 19.34], [6.15, 3.184, 20.658], [4.308, 4.623, 22.856], [4.312, 3.366, 24.437], [9.56, 8.569, 20.905], [6.063, 4.659, 24.807], [2.581, 7.098, 19.719], [6.004, 6.967, 19.627], [9.619, 7.092, 19.557], [2.535, 5.77, 21.233], [7.811, 7.149, 23.044], [9.564, 0.781, 23.329], [6.062, 2.219, 24.858], [0.813, 8.616, 24.433], [6.062, 0.784, 23.33], [2.565, 7.467, 24.865], [9.562, 9.91, 24.804], [7.814, 1.9, 23.042], [9.319, 6.527, 17.59], [1.128, 0.41, 19.013], [0.815, 3.365, 24.435], [0.813, 4.621, 22.854], [4.867, 0.792, 9.755], [0.499, 4.906, 16.99], [1.491, 6.388, 13.084], [1.979, 9.178, 15.697], [0.942, 5.78, 19.212], [2.323, 8.652, 11.847], [5.562, 0.511, 14.182], [5.68, 8.443, 15.03], [2.036, 2.68, 13.645], [8.158, 6.401, 11.545], [4.319, 8.245, 19.068], [5.943, 1.151, 17.04], [7.365, 2.554, 15.711], [2.569, 0.562, 21.19], [4.018, 4.535, 12.643], [9.243, 10.539, 11.846], [6.079, 9.235, 17.409], [4.286, 4.576, 16.879], [7.815, 5.718, 19.508], [9.581, 1.717, 18.986], [8.739, 7.362, 14.954]]}, "run_times": ["melt and quench of 2 cells with the learned potential PET-MAD, 64 runs (165 atoms): 2,137 to 5,387 s each on 4 vCPUs (AMD EPYC, Intel Xeon).", "r²SCAN relaxation, 121 runs (165 atoms): 129 to 1,321 s each on 16 vCPUs (AMD EPYC, Intel Xeon).", "HSE06 single point, 4 runs (165 atoms): 450 to 978 s each on 16 vCPUs (AMD EPYC, Intel Xeon)."]}